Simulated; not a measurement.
{"formula": "BaSeO3", "space_group": "P2_1/c", "property": "Bader charges", "method": {"name": "r²SCAN, with Bader's analysis of the density", "program": "our DFT code", "known_error": "In our tests on over 100 crystals, our DFT code's and VASP's mean charges of an element differed by 0.01 e in the median, and by about 0.3 e at most, in perchlorates, where our DFT code's match a calculation with all the electrons."}, "notes": ["A Bader charge is not an oxidation state: in a salt it's usually smaller, and in an alloy it also counts how the atoms share the space.", "Our own script averages the atoms' charges, and gives any maximum of the density on a bond between two like atoms of a non-metal or metalloid to those atoms.", "The remaining notes are on the crystal's structure and ground state.", "The gap in r²SCAN is typically 20 to 30% too narrow, by our tests."], "caution": "The crystal's structure or ground state is in some doubt; see the notes after the results.", "structure": {"cell": {"a": 6.989, "b": 7.444, "c": 8.956, "beta": 128.08}, "sites": [["Ba", "4e", 0.1488, 0.146, 0.3723], ["Se", "4e", 0.3501, 0.6696, 0.6099], ["O", "4e", 0.1092, 0.6834, 0.9907], ["O", "4e", 0.2275, 0.0093, 0.9633], ["O", "4e", 0.3667, 0.6092, 0.8002]], "relaxed_in": "r²SCAN", "starting_structure": "a calculated one from the Alexandria database"}, "values": {"mean_charges_e": {"Ba": 1.66, "Se": 1.99, "O": -1.22}, "mean_basin_volumes_Å3": {"Ba": 24.5, "Se": 16.9, "O": 16.8}}, "ground_state": {"method": "r²SCAN", "program": "our DFT code", "energy_above_hull_meV_per_atom": 40, "magnetic_order": "none"}, "notes_on_the_results": {"notes": ["The remaining notes are on the crystal's structure and ground state.", "The crystal lies 40 meV per atom above another structure of this formula, one from the Materials Project in space group P2_1/m."]}, "run_times": {"this_property": ["Our DFT code, r²SCAN single point with Bader charges (20 atoms, 120 k-points): 14 s on 16 vCPUs (AMD EPYC)."]}}